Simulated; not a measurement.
{"formula": "Mg4Ni3Cu", "space_group": "P4/mmm", "property": "orbital make-up of the electronic states", "method": {"name": "r²SCAN, with Löwdin's projections of the states", "program": "our DFT code", "known_error": "In our tests on 61 crystals, our DFT code and VASP agreed within 0.05 eV on a centre and 1 point on a share nine times in ten, but another choice of orbitals often changes a share by 10 to 60% of itself, and typically moves a centre by 0.1 eV, or by 0.3 for an early metal's d and 0.7 for a metal's p."}, "notes": ["Our DFT code projects the states on free atoms' orbitals, made orthogonal by Löwdin's method, and our own script averages over energy, so counts and shares are approximate.", "A shell's centre is the mean energy of the middle 80% of its filled states, over all its element's atoms, and its marks are the means around their 10% and 90% points. Its count includes its share of the bonds, so a formally empty shell has one too.", "Energies are from the Fermi level, and states are counted down to −12 eV. A shell may have gaps between its marks, so its centre is a mean and needn't be a level. Weight in a distant band can pull a mark far out, and the centre too.", "Densities of states are of both spins, and are converged to about 5%, except beside narrow peaks and in dips. Those at the Fermi level are averaged over about 0.1 eV, so beside a steep edge they take in its tail."], "caution": "Some of these results are doubtful; see the notes after them.", "structure": {"cell": {"a": 4.315, "c": 6.057}, "sites": [["Mg", "4i", 0, 0.5, 0.2462], ["Ni", "1a", 0, 0, 0], ["Ni", "1b", 0, 0, 0.5], ["Ni", "1c", 0.5, 0.5, 0], ["Cu", "1d", 0.5, 0.5, 0.5]], "relaxed_in": "r²SCAN", "starting_structure": "a calculated one from the Alexandria database"}, "values": {"filled_shells": {"Ni 3d": {"electrons_per_atom": 9.1, "centre_eV": -1.68, "lower_mark_eV": -2.7, "upper_mark_eV": -1.0}, "Cu 3d": {"electrons_per_atom": 9.9, "centre_eV": -3.31, "lower_mark_eV": -3.8, "upper_mark_eV": -2.5}}, "states_at_the_fermi_level_per_eV_per_atom": 0.42, "mean_states_per_eV_per_atom_in_ranges_from_the_fermi_level": {"−1.5 to 0 eV": 1.19, "−0.3 to 0 eV": 0.38, "0 to 0.3 eV": 0.45, "0 to 1.5 eV": 0.35}, "shares_at_the_fermi_level_percent": {"Ni 3d": 46, "Cu 3d": 2, "the rest": 52}, "states_at_the_fermi_level_per_eV_per_atom_of_its_element": {"Ni 3d": 0.51, "Cu 3d": 0.067}}, "ground_state": {"method": "r²SCAN", "program": "our DFT code", "energy_above_hull_meV_per_atom": 64, "magnetic_order": "ferromagnetic"}, "notes_on_the_results": {"notes": ["Within 1.5 eV of the Fermi level the density of states, per eV and atom and averaged over about 0.1 eV, is highest (3.64) at −1.45 eV. It stays above half of that from −1.88 to −1.12 eV, which reaches beyond those 1.5 eV. Within 1.5 eV of the Fermi level it is lowest (0.25) at the upper end of that range.", "The rest of the states lies in shells that aren't named, such as most elements' outer s, or in no orbital, as between the atoms. At the Fermi level it is so large that the named shells are a poor description. Most metals' empty p shells aren't projected on, so their neighbours' counts and shares take in part of that weight.", "The remaining notes are on the crystal's structure and ground state.", "DFT often gives a metal weak moments that the real one lacks, so this one's may not be real."]}, "run_times": {"this_property": ["Our DFT code, r²SCAN single point with density of states (8 atoms, 384 k-points, 2,475-point k-mesh for the density of states, spin-polarised): 32 s on 16 vCPUs (Intel Xeon)."]}}